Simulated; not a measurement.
{"formula": "ZnPt2O6", "space_group": "P-31m", "property": "optical response and colour of a metal", "method": {"name": "r²SCAN", "program": "dft", "known_error": "In our tests on 21 metals, its reflectance near 633 nm missed the measured one by 4 percentage points in the median, but by 19 to 28 in copper, TiN and AuAl₂, and in an earlier test by 38 in VN."}, "notes": ["The spectrum is that of independent particles, without local fields or spin–orbit coupling. The free electrons' damping isn't calculated, but taken as 0.1 eV. The transitions between bands are smeared by 0.1 eV, and their lifetimes, which would smooth peaks and dips, are left out.", "A reflectance is a flat surface's at normal incidence, and the colour is that of its mirror reflection in daylight. They and ε are means over polarisations. The film is free-standing and has that mean ε, and the sunlight is AM1.5G. The sphere is far smaller than the wavelength, and a value for a range is a mean over photon energy. The dip is the lowest clear local minimum from 390 to 750 nm, and its place is only rough.", "These are the figures of the magnetic order that is given, and can change much with that order. The plasma energy and colour can be far off if the moments are false.", "The lowest plasmon is taken as the first energy at which ε₁ rises through zero with an ε₂ under 2, or under 5 if that zero is sharp. The strongest peak of energy loss can lie far higher.", "The remaining notes are on the crystal's structure and ground state.", "Without a U, r²SCAN can turn an insulating oxide or halide with moments into a metal.", "r²SCAN can give a metal moments that are too large, or that the real one lacks, and can choose the wrong order."], "caution": "The crystal's structure or ground state is in some doubt; see the notes after the results.", "structure": {"cell": {"a": 5.154, "c": 4.284}, "sites": [["Zn", "1a", 0, 0, 0], ["Pt", "2d", "1/3", "2/3", 0.5], ["O", "6k", 0.3496, 0, 0.255]], "relaxed_in": "r²SCAN", "starting_structure": "a calculated one from the Alexandria database"}, "values": {"unscreened_plasma_energy_of_free_electrons_eV": 1.59, "least_unscreened_plasma_energy_over_polarisations_eV": 1.36, "polarisation_of_plasmon_and_onset": "along c", "lowest_plasmon_eV": 1.19, "interband_onset_eV": null, "width_of_clear_window_above_plasmon_eV": 0.0, "reflectance_percent": {"450 nm": 24, "550 nm": 20, "633 nm": 16, "650 nm": 17}, "permittivity_at_633_nm": {"ε1": 4.5, "ε2": 2.4}, "dip_in_reflectance": {"wavelength_nm": 630, "reflectance_percent": 16}, "interband_ε2": {"0.5 eV": 30, "0.75 eV": 15, "1 eV": 5.7, "1.25 eV": 1.5, "1.5 eV": 2.1, "2 eV": 2.2, "3 eV": 4.2, "5 eV": 8.9}, "colour_CIELAB": {"L*": 51, "a*": -2, "b*": -7, "C*": 8}, "sunlight_absorbed_by_an_opaque_piece_percent": 73, "daylight_through_a_10_nm_film_percent": 74, "width_of_hyperbolic_range_eV": 0.0, "absorption_of_a_small_sphere_in_water_um2_per_um3": {"400 to 700 nm": 7.1, "700 to 1350 nm": 11}, "mean_interband_ε2_from_800_to_2500_nm": 8.7}, "ground_state": {"method": "r²SCAN", "program": "dft", "energy_above_hull_meV_per_atom": 124, "magnetic_order": "ferromagnetic"}, "notes_on_the_results": {"notes": ["The free electrons' plasma energy is 1.59 eV (1.4 across c and 2.0 along c). The plasmon is given for light polarised along c, where the crystal conducts best. With the transitions between bands, the lowest plasmon lies at 1.19 eV, where that polarisation's ε₁ rises through zero and ε₂, with the free electrons' part, is 1.5. By axis, the lowest plasmons are: 1.19 eV (a zero at 0.22 eV is too damped) across c and 1.19 eV along c.", "Up to 8 eV, the mean ε₂ of the transitions between bands has local peaks of 3.8 at 1.8 eV and 10 at 5.3 eV. For light polarised along c, the ε₂ of the transitions between bands is already over 1 at 0.3 eV, the lowest energy that is looked at, so no onset is given. It is over 1 at the plasmon, so no clear window, in which it would stay under 1, opens there.", "At 633 nm, depending on the polarisation, it reflects 18% across c and 13% along c, a contrast of 6 points by the unrounded values.", "Between 0.5 and 5 eV, a small sphere of it in water absorbs with its most prominent peak at 1.11 eV, where its cross-section for each volume is 33 μm² per μm³ and ε is −2.6 + 3.1i for the polarisation that absorbs most. The sphere's plasmon needs ε₁ near −3.5 and a small ε₂.", "From 6.47 eV to 8 eV, the highest that is looked at, ε₁ is negative for one polarisation and positive for another, and that is the widest of several such stretches. But to count as hyperbolic it has to be larger in size than ε₂ in both, and no such range is 0.05 eV wide. Within that stretch it comes nearest at 7.93 eV, where ε is −0.89 + 3.5i across c and 1.0 + 4.1i along c.", "The remaining notes are on the crystal's structure and ground state.", "The Pt ions lie on a symmetry axis and, by a rough count from the net moment, may have their d level partly filled, and no run started from a Jahn–Teller distortion that alternates from ion to ion. So r²SCAN could have missed a gap that needs such a distortion, or an order of the orbitals or charges.", "Spin–orbit coupling takes the ground state's density of states at the Fermi level from 0.32 to 0.45 per eV per atom."]}, "run_times": {"this_property": ["r²SCAN single point with independent-particle optics (9 atoms, 1,200 k-points, 86 bands, k·p interpolation between the k-points, spin-polarised): 35 s on 16 vCPUs (AMD EPYC)."]}}